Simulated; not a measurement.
{"formula": "Sc3RuC4", "space_group": "Immm", "property": "electron–phonon coupling and superconductivity", "method": {"name": "An attempt at harmonic phonons and their coupling to the electrons by linear response in r²SCAN, without spin–orbit coupling", "program": "dft", "known_error": "In our tests, several metals that have been made had an imaginary phonon in PBEsol, and of the 48 that didn't, three had one in r²SCAN."}, "structure": {"cell": {"a": 3.311, "b": 4.495, "c": 12.366}, "sites": [["Sc", "2a", 0, 0, 0], ["Sc", "4j", 0.5, 0, 0.3105], ["Ru", "2c", 0.5, 0.5, 0], ["C", "8l", 0, 0.3416, 0.3705]], "relaxed_in": "r²SCAN", "starting_structure": "a measured one from the Crystallography Open Database"}, "values": {"electron_phonon_coupling_lambda": null, "superconducting_temperature_K": null}, "ground_state": {"method": "r²SCAN", "program": "dft", "energy_above_hull_meV_per_atom": 0, "magnetic_order": "none"}, "notes_on_the_results": {"notes": ["No value is given. In r²SCAN it has an imaginary harmonic phonon, of 11.1i meV at q = (0.4, 0, 0) in the reciprocal axes of the cell that is given. The crystal may distort, or be held by its atoms' own motion, or the functional may be wrong. In that phonon, Ru has 98% of the atoms' mean square displacement. That displacement is 99% along a. Of the mean square motion between Ru and its nearest neighbours (C), nearly all is across the bonds."]}, "run_times": {"this_property": ["r²SCAN single point, 2 runs (8 atoms): 6 s (135 k-points) and 24 s (960 k-points) on 4 vCPUs (Intel Xeon).", "r²SCAN relaxation (8 atoms, 405 k-points, 3 steps): 5 s on 16 vCPUs (AMD EPYC).", "r²SCAN DFPT electron–phonon coupling with its ground state, Boltzmann resistivity and Eliashberg equations, stopped early after an imaginary phonon (8 atoms, 405 k-points, 15-point q-mesh): 88 s on 60 vCPUs (AMD EPYC).", "Together these used 91 vCPU-minutes."]}}